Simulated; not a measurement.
{"formula": "Rb2Se5", "space_group": "P2_12_12_1", "property": "band gap", "method": {"name": "HSE06, without phonons or spin–orbit coupling, but for the values that name the coupling", "program": "dft", "known_error": "In our tests on 150 semiconductors to which it gave 1 to 4 eV, HSE06 missed the measured gap by 0.3 eV on average, and was up to about 1 eV too narrow in ionic ones."}, "notes": ["HSE06's band edges were sought on its k-mesh, at points where the ground state's bands lie at or near their edges, and where its own levels pointed to a narrower gap. So a place that symmetry doesn't fix is usually taken from those bands, and is only rough.", "Coordinates of k are in the reciprocal axes of the conventional cell."], "structure": {"cell": {"a": 6.813, "b": 7.134, "c": 18.022}, "sites": [["Rb", "4a", 0.0895, 0.2448, 0.1595], ["Rb", "4a", 0.1143, 0.4152, 0.5101], ["Se", "4a", 0.0371, 0.624, 0.7958], ["Se", "4a", 0.0742, 0.747, 0.163], ["Se", "4a", 0.0781, 0.361, 0.8752], ["Se", "4a", 0.0975, 0.9212, 0.5158], ["Se", "4a", 0.2476, 0.8587, 0.8473]], "relaxed_in": "r²SCAN+rVV10", "starting_structure": "a measured one from the Crystallography Open Database"}, "values": {"band_gap_eV": 1.65, "gap_type": "indirect", "valence_top_at": "Γ", "conduction_bottom_at": "near k = (0, 0.2, 0)", "least_direct_gap_eV": 1.69, "least_direct_gap_at": "Γ", "band_gap_with_spin_orbit_eV": 1.61}, "ground_state": {"method": "r²SCAN+rVV10", "program": "dft", "energy_above_hull_meV_per_atom": 0, "band_gap_eV": 1.08, "magnetic_order": "none"}, "notes_on_the_results": {"notes": ["At their nearest, the two edges' k-points lie 0.18 Å⁻¹ apart.", "The gap with spin–orbit coupling is HSE06's, less the 0.04 eV that the coupling takes from the gap in r²SCAN on this structure."]}, "run_times": {"this_property": ["HSE06 single point with band energies (28 atoms, 12 k-points, bands at 9 k-points): 86 s on 32 vCPUs (AMD EPYC).", "r²SCAN single point (28 atoms, 12 k-points): 29 s on 4 vCPUs (AMD EPYC).", "r²SCAN single point (28 atoms, 50 k-points): 30 s on 16 vCPUs (AMD EPYC).", "r²SCAN single point with band energies, 3 runs (28 atoms, 12 k-points): from 25 s (bands at 19 k-points) to 50 s (bands at 28 k-points) on 16 vCPUs (AMD EPYC), summing to 2.0 min.", "r²SCAN+SOC single point with band energies (28 atoms, 12 k-points, with a search for the band edges over many further k-points): 6.3 min on 16 vCPUs (AMD EPYC).", "Together these used 3.2 vCPU-hours.", "Of these, the runs added for a study of the band edges with spin–orbit coupling (methods run: r²SCAN, r²SCAN+SOC) used 2.4 vCPU-hours.", "A calculation may also rest on runs that weren't added for it."]}}